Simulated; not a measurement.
{"material": "amorphous Zr₇₉Nb₂₁", "family": "amorphous metals", "design": {"base": "Zr", "second": "Nb", "second_percent": 21, "third": null, "third_percent": 0, "fourth": null, "fourth_percent": 0}, "nominal_atomic_percent": {"Nb": 21.0, "Zr": 79.0}, "method": "The learned potential PET-MAD-S 1.6 cooled 6 melts of about 100 atoms (starting temperature 1800 to 2000 K) at 43 to 140 K/ps, with its pressure corrected to DFT's, to 45% of their starting temperature, and then to 300 K in a few ps. r²SCAN then relaxed each glass's atoms and volume at 0 K. So fast a quench leaves more disorder than a real glass has, and the composition may really crystallise or unmix. VASP then calculated the cells in r²SCAN at one k-point, without spin. A cell counts as relaxed if no force is over 0.15 eV/Å. For the moduli, our DFT code relaxed the atoms of each cell further, to a tolerance of 0.01 eV/Å, in r²SCAN at one k-point, at VASP's volume and with spin treated as in VASP. In the cells that gave moduli, atoms moved by up to 0.26 Å, so some of the moduli are of a slightly different structure from the other values'. Our DFT code then relaxed the atoms again under each of six strains, at ±1%. A cell gives no moduli if an atom then moves by over 0.15 Å. The cells that stay elastic may be stiffer than the others. A standard error from two or three cells can be far too small. One k-point is coarse for a metal, so a finer mesh could move the moduli either way. The moduli are Voigt's averages, an upper bound. Neighbours are counted within the mean of their solid-angle shells, and their means are over the atoms. The mean bond length averages each kind of bond's median. The formation energy is from the elements' crystals and molecules, whose runs had their own cutoff and k-meshes, with no correction.", "check_against_measurements": {"summary": "Against measurements on amorphous metals, this method's mean error, and its root-mean-square error in a change, were: density 3% high and 9% (31 cases); Young's modulus 9% low and 17% (58 cases, and 2 with no value). Over amorphous materials of all sorts, they were 1% high and 2% for 50 bond lengths, and 1% high and 13% for 53 coordination numbers. No formation energy or thermal conductivity was compared. Magnetisations were compared almost only for alloys rich in Fe, Co and Ni. The spins start parallel, so a dilute alloy can keep a moment here and really be no ferromagnet, as Co₄₅Y₅₅ did, with 0.12 T. Moduli for which DFT relaxed the atoms under strain, as here, weren't compared with measurements. In those that were, a learned potential proposed how the atoms shift, which relaxes them less fully, and so gives stiffer values. So this record's method is probably further below measured moduli, on average, than that comparison shows.", "properties": {"density": {"bar": "missed, with an error in a change of 9%, against a bar of 5.5% and 80% for predicting no change", "least_change_taken_as_resolved": "10%"}, "Young's modulus": {"bar": "unchecked", "least_change_taken_as_resolved": "22%"}}}, "density_g_per_cm3": {"mean": 6.835, "standard_error": 0.009, "cells": 4}, "youngs_modulus_gpa": {"mean": 52.862, "standard_error": 3.892, "cells": 3}, "mean_coordination": {"mean": 12.345, "standard_error": 0.063, "cells": 4}, "mean_bond_length_angstrom": {"mean": 3.165, "standard_error": 0.004, "cells": 4}, "formation_energy_ev_per_atom": {"mean": 0.146, "standard_error": 0.005, "cells": 4}, "reuss_lower_bound_on_youngs_modulus_gpa": 47.353, "neighbours": {"Nb": {"Nb": {"number": 1.786, "median_distance_angstrom": 2.879}, "Zr": {"number": 9.81, "median_distance_angstrom": 3.082}}, "Zr": {"Nb": {"number": 2.608, "median_distance_angstrom": 3.082}, "Zr": {"number": 9.937, "median_distance_angstrom": 3.223}}}, "notes_on_the_results": {"remarks": ["4 of the 6 melts showed Bragg peaks at first, and ended amorphous only when cooled again, faster.", "2 of the 6 melts ended with crystallites or stacked layers, and are left out.", "Cell 6 gave no elastic constants. An atom moved by over 0.15 Å under a strain of 1%, which doesn't count as elastic."]}, "run_times": ["tight r²SCAN relaxation in our DFT code, 4 runs (97 to 103 atoms): 52 to 70 s each on 16 vCPUs (AMD EPYC).", "r²SCAN relaxations in our DFT code at a strain of each sign, 19 runs (97 to 103 atoms): 70 to 295 s each on 16 vCPUs (AMD EPYC, Intel Xeon)."]}